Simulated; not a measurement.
{"formula": "Sr2Pd4CuP3", "space_group": "P-4m2", "property": "orbital make-up of the electronic states", "method": {"name": "r²SCAN, with Löwdin's projections of the states", "program": "our DFT code", "known_error": "In our tests on 61 crystals, our DFT code and VASP agreed within 0.05 eV on a centre and 1 point on a share nine times in ten, but another choice of orbitals often changes a share by 10 to 60% of itself, and typically moves a centre by 0.1 eV, or by 0.3 for an early metal's d and 0.7 for a metal's p."}, "notes": ["Our DFT code projects the states on free atoms' orbitals, made orthogonal by Löwdin's method, and our own script averages over energy, so counts and shares are approximate.", "A shell's centre is the mean energy of the middle 80% of its filled states, over all its element's atoms, and its marks are the means around their 10% and 90% points. Its count includes its share of the bonds, so a formally empty shell has one too.", "Energies are from the Fermi level, and states are counted down to −12 eV, or −17 for P 3p. A shell may have gaps between its marks, so its centre is a mean and needn't be a level. Weight in a distant band can pull a mark far out, and the centre too.", "Densities of states are of both spins, and are converged to about 5%, except beside narrow peaks and in dips. Those at the Fermi level are averaged over about 0.1 eV, so beside a steep edge they take in its tail.", "The rest of the states lies in shells that aren't named, such as most elements' outer s, or in no orbital, as between the atoms. Most metals' empty p shells aren't projected on, so their neighbours' counts and shares take in part of that weight.", "The empty d shell of Sr is projected on for the shares, and not for the counts.", "The d shell of Sr is wide enough to take in part of the neighbours' states, so its weight at the Fermi level can be too high."], "structure": {"cell": {"a": 4.294, "c": 9.749}, "sites": [["Sr", "2g", 0, 0.5, 0.2544], ["Pd", "1a", 0, 0, 0], ["Pd", "1b", 0.5, 0.5, 0], ["Pd", "2g", 0, 0.5, 0.6243], ["Cu", "1c", 0.5, 0.5, 0.5], ["P", "1d", 0, 0, 0.5], ["P", "2g", 0, 0.5, 0.8704]], "relaxed_in": "r²SCAN", "starting_structure": "a calculated one from the Alexandria database"}, "values": {"filled_shells": {"Pd 4d": {"electrons_per_atom": 9.3, "centre_eV": -3.57, "lower_mark_eV": -5.4, "upper_mark_eV": -1.5}, "Cu 3d": {"electrons_per_atom": 9.8, "centre_eV": -2.55, "lower_mark_eV": -4.0, "upper_mark_eV": -1.5}, "P 3p": {"electrons_per_atom": 4.0, "centre_eV": -3.76, "lower_mark_eV": -5.8, "upper_mark_eV": -0.6}}, "states_at_the_fermi_level_per_eV_per_atom": 0.48, "mean_states_per_eV_per_atom_in_ranges_from_the_fermi_level": {"−1.5 to 0 eV": 0.58, "−0.3 to 0 eV": 0.46, "0 to 0.3 eV": 0.45, "0 to 1.5 eV": 0.33}, "shares_at_the_fermi_level_percent": {"P 3p": 36, "Pd 4d": 34, "Sr 4d": 15, "Cu 3d": 3, "the rest": 12}, "states_at_the_fermi_level_per_eV_per_atom_of_its_element": {"Sr 4d": 0.36, "Pd 4d": 0.4, "Cu 3d": 0.14, "P 3p": 0.57}}, "ground_state": {"method": "r²SCAN", "program": "our DFT code", "energy_above_hull_meV_per_atom": 90, "magnetic_order": "none"}, "notes_on_the_results": {"notes": ["Within 1.5 eV of the Fermi level the density of states, per eV and atom and averaged over about 0.1 eV, is highest (0.77) at −0.80 eV. Within 1.5 eV of the Fermi level it is lowest (0.26) at +1.15 eV."]}, "run_times": {"this_property": ["Our DFT code, r²SCAN single point with density of states, 2 runs (10 atoms, 256 k-points, 1,575-point k-mesh for the density of states): 22 to 27 s each on 16 vCPUs (AMD EPYC).", "Of these, the runs added for the analysis of the shells (methods run: r²SCAN) used 5.9 vCPU-minutes.", "Of these, the runs added for the analysis of the Fermi level (methods run: r²SCAN) used 7.2 vCPU-minutes.", "A calculation may also rest on runs that weren't added for it."]}}